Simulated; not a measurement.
{"title": "Selective deposition: MoO₂Cl₂ [dichlorodioxomolybdenum] on a layer of the inhibitor Hacac [acetylacetone (enol)] on hydroxylated monoclinic ZrO₂(-111), with 4.5 bridging OH per nm²", "layer": {"each_molecule_binds_by": "Hacac + OH* → C₅H₇O₂* + H₂O", "molecules_in_the_full_cell": 4, "molecules_per_nm2": 3.0, "note": "The layer is taken as given here, whether or not it would form and last at a process's temperature."}, "notation": "A star marks what is bound to the surface, and an inhibitor's group is written as its formula in square brackets.", "series": [{"series": "Selective deposition: MoO₂Cl₂ [dichlorodioxomolybdenum] on a layer of Hacac [acetylacetone (enol)] on each surface", "what_changes": "the surface"}, {"series": "Selective deposition: each precursor on a layer of Hacac [acetylacetone (enol)] on hydroxylated monoclinic ZrO₂(-111), with 4.5 bridging OH per nm²", "what_changes": "the precursor"}, {"series": "Selective deposition: MoO₂Cl₂ [dichlorodioxomolybdenum] on a layer of each inhibitor on hydroxylated monoclinic ZrO₂(-111), with 4.5 bridging OH per nm²", "what_changes": "the inhibitor"}], "method": {"slab": "The slab was cut from the bulk crystal, with 3 trilayers, of which the lowest is held. Water was split on it, at places that were sought with the learned potential PET-MAD and ranked in r²SCAN+rVV10. Its back has the same ending, which is held too. Learned potentials proposed the layer's packing. For this record DFT relaxed all but the 45 held atoms of the slab's 174 (Zr₃₆C₂₀H₃₆O₈₂), in a periodic cell of 11.97 by 12.18 Å at 114° (1.33 nm²) that is 30 Å high. Those atoms and that height are the full layer's.", "dft": "Plane-wave PAW DFT, with a cutoff of 540 eV (around which the plane waves fade out), the Γ point alone, Gaussian smearing of 0.01 eV and a dipole correction. Each gas is one molecule in a box, at the same cutoff. Structures were converged on r²SCAN+rVV10's own forces, to 0.05 eV/Å, or at worst 0.1, unless a doubt says otherwise, by our optimiser, in which a learned potential only chooses the next point. Each energy is then a single point with a search for lower electronic states, magnetic ones included. The values in HSE06-D3(BJ), optB88-vdW, rev-vdW-DF2 and ωB97M-V are such single points on r²SCAN+rVV10's structures, and not those methods' own minima or saddles.", "search": "The structures were proposed by the potential PET-MAD (PET-MAD-S 1.6, learned from r²SCAN without spin), with D3(BJ) added. For binding, the whole precursor was dropped on the layer from up to 32 starts, and the lowest were briefly annealed with the layer. A reaction's own start counts as bound too, unless the potential's way in to it has a hump that would hinder it. A lower start behind such a hump is noted, or listed as a reaction if it binds by over 1.8 eV. Each search's energies count from the lowest, in DFT, of a few forms of the layer alone, among them any lower one that it had itself made. These reactions were searched, unless a note says otherwise: the sort that is fastest on the clean face and up to two others, at the roomiest places that the layer leaves, and the likeliest of a few sorts of attack on the inhibitor. For each, the precursor was lowered into the layer from up to 32 starts, held with its bonds half made, and annealed. The lowest structures were climbed to saddles, or scanned along those bonds. Where the top was low, the precursor was also drawn back out by stages, to look for a higher point on its way in. DFT then converged the best path's top and its products, but didn't follow the path between them. A saddle has a negative curvature in DFT along the reacting bonds, and may have soft unstable motions besides. Where none was reached, the top is a structure that springs held, without the springs' energy, which can lie above or below the true saddle. Where the way in has a top too, the values are for the one whose free energy at 500 K is estimated to be higher, and each rate takes whichever is higher by its own method and temperature. A second learned potential also annealed some of the best structures, and its structure is used where DFT found that clearly lower. A lower pose or path, or another reaction altogether, may exist.", "states": "All of these are r²SCAN+rVV10's, unless a key names another method. An atom's number is its place in the cell, and a bonded neighbour is any atom within about 1.3 times the sum of the covalent radii, which at a saddle can be a mere contact. Energies count from the surface before the step, with any arriving gas far away. A slab's gap and edges are those of the whole thin slab at its k-points, surface states and underside included, so they aren't the material's own. The dipole is the whole cell's, and is positive where its positive end is on top. The room above a site is the mean distance to the inhibitors' nearest heavy atom from points 1.5, 3 and 4.5 Å above it, each counted up to 6 Å. Positions are those of the precursor and the atoms that hold it, with the vacuum along +z.", "rates": "Rates are by transition-state theory, from each named method's energies on r²SCAN+rVV10's structures, with a value for each temperature. The spread is the range of the methods' logarithms. rev-vdW-DF2 and optB88-vdW are close kin, so their agreement shows little. Gases are ideal, with their translation, rigid rotation, symmetry number and spin. Calculated vibrations are r²SCAN+rVV10's harmonic ones, of the whole molecule and of the surface's light atoms that it engages. A small imaginary one counts as real, and any under 50 cm⁻¹ is raised to that. Vibrations from the clean face are r²SCAN+rVV10's harmonic ones for the same sort of state without the inhibitor, so they leave out any entropy that crowding takes. Estimated vibrations come from a rule of ours, which turns a gas's rigid motions into soft vibrations and is fitted to calculated ones, so their prefactors are only typical ones. On 919 calculated states, most of them outside that fit, it misses the free energy's thermal part by 12% on average (about 13-fold in a rate at 280 °C), and by far more with bulky ligands, so it's shifted to match a like calculated state where there is one. Every site is taken to cover 0.2 nm², to match the calculated one, to ignore its neighbours and to trap each molecule that strikes it while it's empty. Desorption follows from that by detailed balance. “At once” marks a constant over kT/h, about 10¹³ s⁻¹, where this theory fails and no spread is given. A reaction's rate is how fast an unreacted site is converted for good, if that were its only reaction. A product can fall back until its by-product leaves, or until a further step uses it up, which is assumed to take a second. Only the time that a site spends unreacted is counted, so a rate can exceed that step's. The rate includes the wait for a molecule, so it can't exceed the collisions, and methods that all reach that limit may still differ on the barrier. Tunnelling, other conformers and a weakly bound molecule's free gliding are left out, so the spread isn't the whole error. These are single steps on an ideal face, and not rates of growth."}, "known_errors": ["This method's transition states missed our check against measurements: r²SCAN+rVV10 put 18 of 19, mostly of small molecules on silicon and metals, lower against the gas than experiments do, and was off by 0.38 eV on average (76% of their mean size, or 3.7 decades in a rate at 250 °C), and rev-vdW-DF2 by 0.30 eV (59%). A second check judged r²SCAN+rVV10's mean errors by pass marks that we fixed beforehand. Its measurements are mostly of small molecules, and its desorptions mostly of weakly bound ones, near 200 K. The 55 free-energy barriers to desorption from metals were 22% off, mostly too high, which passes, but is no better than guessing one value for all (rev-vdW-DF2 was 30% off, mostly too low, and misses). Without Au and Ag r²SCAN+rVV10's error is 32%, which would miss. The 31 on bare oxides and graphite were 18% off, which passes (rev-vdW-DF2 was 29% off, and misses). The 20 prefactors of desorption were 1.5 decades off, mostly too high, which only just passes, but is no better than guessing one value for all. The 16 free-energy barriers to a first reaction on metals were 26% off, mostly too low, which misses (rev-vdW-DF2 was 26% off, mostly too low, and misses). The 14 free-energy barriers to a layer's decomposition on metals were 51% off, mostly too high, which misses, and is no better than guessing one value for all (rev-vdW-DF2 was 50% off, and misses). The worst was four times too high, in a perfect layer that left its fragments no free site, and 3 more layers gave no value. The 10 chances that a precursor reacts at a collision were 4.2 decades off, too high in 8, which misses, and is no better than guessing one value for all (rev-vdW-DF2 was 4.0 decades off, too high in 8, and misses). About half of those references are our estimates from the dose that saturates a face, whereas the calculation is for its best site. The 12 chances that H₂ or CH₄ reacts at a collision with a metal were 1.6 decades off, too high in 12, which passes (rev-vdW-DF2 was 1.0 decades off, too high in 10, and passes). The 43 full layers' densities were 27% off, which misses. On metals the outcome was right for 42 of 43 molecules that react on heating, and 18 of 27 that leave whole, which misses. Another 5 of its slowest cases hadn't ended. No rate was checked for a precursor of Mo, Ru or Hf, on a native oxide, or for any precursor on a layer.", "The layer is one packing in a small periodic cell, on an ideal slab, and a missing molecule repeats in every cell. A real layer has a range of gaps, and boundaries and dirt, and can spread aside to make room. A co-reactant can also change it, as by hydrolysing a silane's remaining ligands. So these numbers don't say whether a real film grows. No barrier in a layer has been checked against a measurement.", "Forty cases on layers were searched again, from another seed and with twice the effort. In r²SCAN+rVV10, 76 bound states moved by 0.06 eV on average (5% of the binding), and three were lower by 0.2 to 0.9 eV. 126 reactions' tops moved by 0.15 eV (13% of their mean distance from the gas's level): 12 were lower by 0.2 to 1.3 eV, and 14 higher by 0.2 to 1.0. So the fastest rate at 250 °C moved over a hundredfold on 17 of 75 faces. Both searches share their potentials and their rules for sites, and can miss the same path.", "Outside the rates, energies are electronic ones, extrapolated to no smearing, with no zero-point, thermal or entropy terms and no spin–orbit coupling. They hold for this slab and coverage, and the slab's size wasn't varied for this case.", "These are calculated steps on ideal slabs, and no forecast of whether or where a film grows, even where the methods agree. A rule that we built on such steps called 22 of 50 published cases of selective deposition rightly (44%), where always saying “no selectivity” gets 25."], "on_the_full_layer": {"doubts": ["Some of these results are doubtful; see the notes after them."], "the_layer_alone": {"room_above_the_roomiest_site_Å": 2.6, "gap_eV": {"r²SCAN+rVV10": 3.21, "HSE06-D3(BJ)": 4.07}, "band_edges_from_the_vacuum_eV": {"r²SCAN+rVV10": {"highest_filled": -4.96, "lowest_empty": -1.75}, "HSE06-D3(BJ)": {"highest_filled": -5.41, "lowest_empty": -1.35}}, "dipole_e_Å": 0.9}, "binding": {"value": {"quantity": "adsorption energy of the whole precursor, which is negative where it binds", "eV": {"r²SCAN+rVV10": -0.87, "HSE06-D3(BJ)": -0.83, "optB88-vdW": -0.72, "rev-vdW-DF2": -0.46, "ωB97M-V": -0.94}, "agreement": "The slab's 5 methods with dispersion agree on the sign, and span 0.48 eV, or 55% of r²SCAN+rVV10's value."}, "held_by": "bonding of its Mo to the face's O and bonding of its O to the face's Zr", "shortest_distances_Å": {"its O to the face's Zr": 2.39, "its Mo to the face's O": 2.1}, "height_of_its_Mo_above_the_undisturbed_layer's_highest_heavy_atom_Å": -1.8, "bader_charge_of_the_bound_molecule_e": -0.21}, "reactions": [{"sort": "exchange of its Cl with the face's O–H", "equation": "O–H* + MoO₂Cl₂ → O–MoO₂Cl* + HCl"}, {"sort": "an attack at the O that anchors the inhibitor, with a ligand going to the face's Zr", "equation": "[C₅H₇O₂]* + MoO₂Cl₂ → Cl* + [C₅H₇O₂]MoO₂Cl*", "outcome": "DFT converged a saddle. On the way in between the inhibitors, the potential found no hump that lay above both its own top of the reaction and a level 1.1 eV under the gas.", "doubts": ["Some of these results are doubtful; see the notes after them."], "values": [{"quantity": "energy of the saddle, from the layer and the gas apart", "eV": {"r²SCAN+rVV10": 0.14, "HSE06-D3(BJ)": 0.07, "optB88-vdW": 0.23, "rev-vdW-DF2": 0.44, "ωB97M-V": 0.17}, "agreement": "The slab's 5 methods with dispersion agree on the sign, and span 0.37 eV, or 264% of r²SCAN+rVV10's value."}, {"quantity": "barrier, from the bound precursor to the saddle", "eV": {"r²SCAN+rVV10": 1.01, "HSE06-D3(BJ)": 0.9, "optB88-vdW": 0.96, "rev-vdW-DF2": 0.9, "ωB97M-V": 1.11}, "agreement": "The slab's 5 methods with dispersion span 0.21 eV, or 21% of r²SCAN+rVV10's value."}, {"quantity": "reaction energy with all the products on the surface, from the layer and the gas apart", "eV": {"r²SCAN+rVV10": -0.52, "HSE06-D3(BJ)": -0.64, "optB88-vdW": -0.37, "rev-vdW-DF2": -0.19, "ωB97M-V": -0.6}, "agreement": "The slab's 5 methods with dispersion agree on the sign, and span 0.45 eV, or 87% of r²SCAN+rVV10's value."}], "states": [{"state": "the reaction's top", "energy_eV": 0.14, "lengths_Å": {"Mo175–O125": 2.06, "Cl178–Zr98": 2.51, "Mo175–Cl178": 2.81, "O125–Zr98": 3.94}, "height_of_its_Mo_above_the_undisturbed_layer's_highest_heavy_atom_Å": -2.0, "other_changes_among_the_surface's_own_bonds": "Zr104–O153 formed, and Zr105–O121 parted", "bonded_neighbours_Å": {"Zr98": "O109 2.05, O88 2.09, O94 2.12, O85 2.16, O76 2.23, O108 2.33, Cl178 2.51", "O125": "C123 1.35, Mo175 2.06, Zr105 2.47", "Mo175": "O177 1.68, O176 1.76, O125 2.06, O108 2.15, Cl179 2.30, Cl178 2.81", "Cl178": "Zr98 2.51, Mo175 2.81"}, "bader_charges_e": {"Zr98": 2.65, "O125": -1.23, "Mo175": 2.62, "Cl178": -0.66}, "gap_eV": {"r²SCAN+rVV10": 1.7, "HSE06-D3(BJ)": 2.48}, "dipole_e_Å": 0.44}, {"state": "the products on the surface", "energy_eV": -0.52, "lengths_Å": {"Mo175–O125": 2.14, "Cl178–Zr98": 2.54, "Mo175–Cl178": 3.81, "O125–Zr98": 4.32}, "height_of_its_Mo_above_the_undisturbed_layer's_highest_heavy_atom_Å": -2.2, "other_changes_among_the_surface's_own_bonds": "Zr105–O121 parted", "bonded_neighbours_Å": {"Zr98": "O109 2.02, O88 2.11, O94 2.11, O85 2.17, O76 2.28, O108 2.43, Cl178 2.54", "O125": "C123 1.36, Mo175 2.14, Zr105 2.46", "Mo175": "O177 1.67, O176 1.77, O108 2.01, O125 2.14, O115 2.36, Cl179 2.32", "Cl178": "Zr98 2.54"}, "bader_charges_e": {"Zr98": 2.64, "O125": -1.25, "Mo175": 2.66, "Cl178": -0.71}, "gap_eV": {"r²SCAN+rVV10": 1.74, "HSE06-D3(BJ)": 2.52}, "dipole_e_Å": 0.17}], "notes_on_the_results": {"doubts": ["Its saddle wasn't followed down to the reactants and the products."]}}], "not_searched": ["The clean face's reaction O–H* + MoO₂Cl₂ → O–MoOCl₂(OH)* wasn't searched here.", "The clean face's reaction MoO₂Cl₂ → MoO₂Cl* + Cl* wasn't searched here."], "rates": {"celsius": [250, 400, 550], "gas_pressure_Pa": 10, "log10_collisions_with_a_site_per_second": [4.2, 4.2, 4.1], "the_whole_molecule": {"vibrations": "estimated", "entropy_of_adsorption_J_per_mol_K_at_400_C_and_1_bar": -204, "desorption": {"log10_prefactor_per_second_at_400_C": 18.6, "arrhenius_activation_energy_eV_at_400_C": {"r²SCAN+rVV10": 0.86, "HSE06-D3(BJ)": 0.82, "ωB97M-V": 0.93}, "log10_rate_constant_per_second": {"r²SCAN+rVV10": [10.3, 12.2, "at once"], "rev-vdW-DF2": ["at once", "at once", "at once"], "optB88-vdW": [11.7, "at once", "at once"], "HSE06-D3(BJ)": [10.7, 12.5, "at once"], "ωB97M-V": [9.6, 11.6, 12.9]}}, "log10_share_of_sites_taken_if_it_did_not_react": {"r²SCAN+rVV10": [-6.1, -8.0, -9.2], "rev-vdW-DF2": [-10.0, -11.1, -11.7], "optB88-vdW": [-7.5, -9.1, -10.1], "HSE06-D3(BJ)": [-6.5, -8.3, -9.5], "ωB97M-V": [-5.4, -7.5, -8.8], "spread": [4.6, 3.6, 2.9]}}, "reactions": [{"equation": "O–H* + MoO₂Cl₂ → O–MoO₂Cl* + HCl"}, {"equation": "[C₅H₇O₂]* + MoO₂Cl₂ → Cl* + [C₅H₇O₂]MoO₂Cl*, where the inhibitor's group is in square brackets", "note": "By r²SCAN+rVV10 at 250 °C its product mostly falls back, so its rate rests on the assumed further step, and would be higher if that is quicker.", "vibrations": "estimated", "over_its_transition_state_from_the_bound_molecule": {"log10_prefactor_per_second_at_400_C": 13.2, "log10_rate_constant_per_second": {"r²SCAN+rVV10": [2.9, 5.2, 6.7], "rev-vdW-DF2": [4.0, 6.0, 7.3], "optB88-vdW": [3.5, 5.6, 7.0], "HSE06-D3(BJ)": [4.0, 6.0, 7.4], "ωB97M-V": [2.0, 4.5, 6.1], "spread": [2.0, 1.5, 1.3]}}, "log10_rate_per_site_per_second_if_it_were_the_only_reaction": {"r²SCAN+rVV10": [-9.5, -10.6, -11.4], "rev-vdW-DF2": [-12.6, -13.1, -13.4], "optB88-vdW": [-10.9, -11.7, -12.2], "HSE06-D3(BJ)": [-8.3, -9.7, -10.6], "ωB97M-V": [-8.7, -10.0, -10.9], "spread": [4.3, 3.4, 2.8]}}]}, "notes_on_the_results": {"doubts": ["D3's coefficients for Mo switch near these structures, by a step of about 0.15 eV for each such atom, so HSE06-D3(BJ)'s values are less sure."]}}, "on_the_layer_with_one_molecule_missing": {"the_layer_alone": {"room_above_the_roomiest_site_Å": 3.3, "gap_eV": {"r²SCAN+rVV10": 3.55, "HSE06-D3(BJ)": 4.41}, "band_edges_from_the_vacuum_eV": {"r²SCAN+rVV10": {"highest_filled": -5.15, "lowest_empty": -1.6}, "HSE06-D3(BJ)": {"highest_filled": -5.63, "lowest_empty": -1.21}}, "dipole_e_Å": 0.88}, "binding": {"value": {"quantity": "adsorption energy of the whole precursor, which is negative where it binds", "eV": {"r²SCAN+rVV10": -1.39, "HSE06-D3(BJ)": -1.67, "optB88-vdW": -1.37, "rev-vdW-DF2": -1.08, "ωB97M-V": -1.54}, "agreement": "The slab's 5 methods with dispersion agree on the sign, and span 0.59 eV, or 42% of r²SCAN+rVV10's value."}, "held_by": "bonding of its Mo to the face's O, bonding of its Mo to an inhibitor's O, bonding of its Cl to the face's Zr and hydrogen bonding of its Cl to the face's H", "shortest_distances_Å": {"its Cl to the face's Zr": 3.03, "its Mo to an inhibitor's O": 2.51, "its Mo to the face's O": 2.2}, "height_of_its_Mo_above_the_undisturbed_layer's_highest_heavy_atom_Å": -1.4, "bader_charge_of_the_bound_molecule_e": -0.13, "notes_on_the_results": {"doubts": ["The search met a form of the layer that lies 0.16 eV below the one that it was given, and its energies count from that."]}}, "reactions": [{"sort": "exchange of its Cl with the face's O–H", "equation": "O–H* + MoO₂Cl₂ → O–MoO₂Cl* + HCl"}, {"sort": "an attack at the O that anchors the inhibitor, with a ligand going to the face's Zr", "equation": "[C₅H₇O₂]* + MoO₂Cl₂ → Cl* + [C₅H₇O₂]MoO₂Cl*", "outcome": "DFT converged a saddle, which in the learned potential leads from the whole precursor to the products. On the way in between the inhibitors, the potential found no hump that lay above both its own top of the reaction and a level 1.1 eV under the gas.", "values": [{"quantity": "energy of the saddle, from the layer and the gas apart", "eV": {"r²SCAN+rVV10": -0.26, "HSE06-D3(BJ)": -0.47, "optB88-vdW": -0.28, "rev-vdW-DF2": 0.02, "ωB97M-V": -0.41}, "agreement": "The slab's 5 methods with dispersion lie on both sides of zero, and span 0.49 eV, or 188% of r²SCAN+rVV10's value."}, {"quantity": "barrier, from the bound precursor to the saddle", "eV": {"r²SCAN+rVV10": 1.13, "HSE06-D3(BJ)": 1.19, "optB88-vdW": 1.09, "rev-vdW-DF2": 1.1, "ωB97M-V": 1.12}, "agreement": "The slab's 5 methods with dispersion span 0.10 eV, or 9% of r²SCAN+rVV10's value."}, {"quantity": "reaction energy with all the products on the surface, from the layer and the gas apart", "eV": {"r²SCAN+rVV10": -0.69, "HSE06-D3(BJ)": -0.77, "optB88-vdW": -0.61, "rev-vdW-DF2": -0.33, "ωB97M-V": -0.9}, "agreement": "The slab's 5 methods with dispersion agree on the sign, and span 0.57 eV, or 83% of r²SCAN+rVV10's value."}], "states": [{"state": "the reaction's top", "energy_eV": -0.26, "lengths_Å": {"Mo163–O141": 2.13, "Cl166–Zr101": 2.6, "Mo163–Cl166": 3.11}, "height_of_its_Mo_above_the_undisturbed_layer's_highest_heavy_atom_Å": -1.6, "other_changes_among_the_surface's_own_bonds": "Zr97–O141 parted", "bonded_neighbours_Å": {"Zr101": "O112 2.09, O106 2.10, O80 2.10, O95 2.12, O110 2.24, O90 2.32, Cl166 2.60", "O141": "C139 1.32, Mo163 2.13", "Mo163": "O165 1.67, O164 1.69, O141 2.13, O116 2.19, Cl167 2.43", "Cl166": "Zr101 2.60"}, "bader_charges_e": {"Zr101": 2.67, "O141": -1.24, "Mo163": 2.59, "Cl166": -0.71}, "gap_eV": {"r²SCAN+rVV10": 2.24, "HSE06-D3(BJ)": 3.11}, "dipole_e_Å": 0.2}, {"state": "the products on the surface", "energy_eV": -0.69, "lengths_Å": {"Mo163–O141": 2.12, "Cl166–Zr101": 2.57, "Mo163–Cl166": 4.88}, "height_of_its_Mo_above_the_undisturbed_layer's_highest_heavy_atom_Å": -2.0, "bonded_neighbours_Å": {"Zr101": "O112 2.08, O106 2.09, O95 2.12, O80 2.14, O110 2.26, O90 2.34, Cl166 2.57", "O141": "C139 1.33, Mo163 2.12", "Mo163": "O164 1.69, O165 1.69, O141 2.12, O114 2.16, O116 2.32, Cl167 2.40", "Cl166": "Zr101 2.57"}, "bader_charges_e": {"Zr101": 2.68, "O141": -1.24, "Mo163": 2.64, "Cl166": -0.74}, "gap_eV": {"r²SCAN+rVV10": 2.18, "HSE06-D3(BJ)": 3.12}, "dipole_e_Å": 0.21}], "notes_on_the_results": {"doubts": ["The search met a form of the layer that lies 0.16 eV below the one that it was given, and its energies count from that."]}}], "not_searched": ["The clean face's reaction O–H* + MoO₂Cl₂ → O–MoOCl₂(OH)* wasn't searched here.", "The clean face's reaction MoO₂Cl₂ → MoO₂Cl* + Cl* wasn't searched here."], "rates": {"celsius": [250, 400, 550], "gas_pressure_Pa": 10, "log10_collisions_with_a_site_per_second": [4.2, 4.2, 4.1], "the_whole_molecule": {"vibrations": "estimated", "entropy_of_adsorption_J_per_mol_K_at_400_C_and_1_bar": -205, "desorption": {"log10_prefactor_per_second_at_400_C": 18.7, "arrhenius_activation_energy_eV_at_400_C": {"r²SCAN+rVV10": 1.33, "rev-vdW-DF2": 1.01, "optB88-vdW": 1.3, "HSE06-D3(BJ)": 1.6, "ωB97M-V": 1.47}, "log10_rate_constant_per_second": {"r²SCAN+rVV10": [5.9, 8.7, 10.5], "rev-vdW-DF2": [8.9, 11.1, 12.5], "optB88-vdW": [6.1, 8.9, 10.7], "HSE06-D3(BJ)": [3.3, 6.7, 8.9], "ωB97M-V": [4.5, 7.7, 9.7], "spread": [5.6, 4.4, 3.6]}}, "log10_share_of_sites_taken_if_it_did_not_react": {"r²SCAN+rVV10": [-1.7, -4.6, -6.4], "rev-vdW-DF2": [-4.7, -7.0, -8.4], "optB88-vdW": [-1.9, -4.8, -6.6], "HSE06-D3(BJ)": [0.0, -2.6, -4.8], "ωB97M-V": [-0.5, -3.5, -5.6], "spread": [4.7, 4.4, 3.6]}}, "reactions": [{"equation": "O–H* + MoO₂Cl₂ → O–MoO₂Cl* + HCl"}, {"equation": "[C₅H₇O₂]* + MoO₂Cl₂ → Cl* + [C₅H₇O₂]MoO₂Cl*, where the inhibitor's group is in square brackets", "note": "By r²SCAN+rVV10 at 250 °C its product mostly falls back, so its rate rests on the assumed further step, and would be higher if that is quicker.", "vibrations": "estimated", "over_its_transition_state_from_the_bound_molecule": {"log10_prefactor_per_second_at_400_C": 13.2, "log10_rate_constant_per_second": {"r²SCAN+rVV10": [1.8, 4.3, 6.0], "rev-vdW-DF2": [2.1, 4.6, 6.2], "optB88-vdW": [2.2, 4.7, 6.2], "HSE06-D3(BJ)": [1.2, 3.9, 5.6], "ωB97M-V": [1.8, 4.4, 6.0], "spread": [1.0, 0.8, 0.6]}}, "log10_rate_per_site_per_second_if_it_were_the_only_reaction": {"r²SCAN+rVV10": [-8.4, -9.8, -10.7], "rev-vdW-DF2": [-11.9, -12.6, -13.0], "optB88-vdW": [-9.2, -10.5, -11.2], "HSE06-D3(BJ)": [-8.7, -9.3, -10.3], "ωB97M-V": [-6.6, -8.3, -9.5], "spread": [5.3, 4.3, 3.5]}}]}}, "notes_on_the_results": {"doubts": ["Every OH bridges two Zr, whereas half of those on the like face of HfO₂ are terminal, so the two differ in their sites as well as their cation."]}, "run_times": ["annealing of the layer with the learned potential PET-MAD and D3(BJ), 2 runs (162 to 174 atoms): 802 to 817 s each on 16 vCPUs (AMD EPYC).", "search for the precursor's poses on the layer with the learned potential PET-MAD and D3(BJ), 2 runs (167 to 179 atoms): 978 to 1,670 s each on 16 vCPUs (AMD EPYC, Intel Xeon).", "search for the precursor's reaction in the layer with the learned potential PET-MAD and D3(BJ), 4 runs (167 to 179 atoms): 2,698 to 5,882 s each on 16 vCPUs (AMD EPYC, Intel Xeon).", "r²SCAN+rVV10 relaxation of a molecule in the DFT code, with the learned potential PET-MAD choosing the steps, 2 runs (2 to 5 atoms): 15 to 22 s each on 8 vCPUs (AMD EPYC).", "r²SCAN+rVV10 single point of a molecule in the DFT code, with a search for lower electronic states, 2 runs (2 to 5 atoms): 16 to 33 s each on 8 vCPUs (AMD EPYC).", "r²SCAN+rVV10 relaxation, with the learned potential PET-MAD choosing the steps, 19 runs (162 to 179 atoms): 33 to 520 s each on 16 vCPUs (AMD EPYC, Intel Xeon).", "anneals by molecular dynamics, and relaxations with a learned potential, and not DFT, 8 runs (167 to 179 atoms): 46 to 231 s each on one shared H100.", "r²SCAN+rVV10 single point, with a search for lower electronic states, 15 runs (162 to 179 atoms): 157 to 526 s each on 16 vCPUs (AMD EPYC, Intel Xeon).", "r²SCAN+rVV10 search for a saddle in the DFT code, with the learned potential PET-MAD choosing the steps, 5 runs (167 to 179 atoms): 148 to 715 s each on 16 vCPUs (AMD EPYC, Intel Xeon).", "rev-vdW-DF2 single point, with a search for lower electronic states, 2 runs (162 to 174 atoms): 57 to 79 s each on 16 vCPUs (AMD EPYC).", "optB88-vdW single point, with a search for lower electronic states, 2 runs (162 to 174 atoms): 81 to 97 s each on 16 vCPUs (AMD EPYC).", "HSE06-D3(BJ) single point, with a search for lower electronic states, 2 runs (162 to 174 atoms): 21 to 25 s each on one H200.", "ωB97M-V single point, with a search for lower electronic states, 2 runs (162 to 174 atoms): 41 to 42 s each on one H200.", "rev-vdW-DF2 single point of a molecule in the DFT code, with a search for lower electronic states, 2 runs (2 to 5 atoms): 15 to 16 s each on 8 vCPUs (AMD EPYC).", "optB88-vdW single point of a molecule in the DFT code, with a search for lower electronic states, 2 runs (2 to 5 atoms): 11 to 15 s each on 8 vCPUs (AMD EPYC).", "HSE06-D3(BJ) single point of a molecule in the DFT code, with a search for lower electronic states, 2 runs (2 to 5 atoms): 14 to 23 s each on 8 vCPUs (AMD EPYC).", "ωB97M-V single point of a molecule in the DFT code, with a search for lower electronic states, 2 runs (2 to 5 atoms): 35 to 38 s each on 8 vCPUs (AMD EPYC).", "rev-vdW-DF2 single points on 6 structures in the DFT code, with a search for lower electronic states (179 atoms): 556 s on 16 vCPUs (AMD EPYC).", "optB88-vdW single points on 6 structures in the DFT code, with a search for lower electronic states (179 atoms): 482 s on 16 vCPUs (AMD EPYC).", "HSE06-D3(BJ) single points on 6 structures in the DFT code, with a search for lower electronic states (179 atoms): 166 s on one H200.", "ωB97M-V single points on 6 structures in the DFT code, with a search for lower electronic states (179 atoms): 317 s on one H200.", "r²SCAN+rVV10 force constants by finite differences in the DFT code, 2 runs (174 to 179 atoms): 294 to 1,068 s each on 16 vCPUs (AMD EPYC).", "r²SCAN+rVV10 force constants by finite differences in the DFT code (5 atoms): 143 s on 8 vCPUs (AMD EPYC).", "r²SCAN+rVV10 held relaxation, with the learned potential PET-MAD choosing the steps (167 atoms): 109 s on 16 vCPUs (AMD EPYC).", "rev-vdW-DF2 single points on 7 structures in the DFT code, with a search for lower electronic states (167 atoms): 590 s on 16 vCPUs (AMD EPYC).", "optB88-vdW single points on 7 structures in the DFT code, with a search for lower electronic states (167 atoms): 556 s on 16 vCPUs (AMD EPYC).", "HSE06-D3(BJ) single points on 7 structures in the DFT code, with a search for lower electronic states (167 atoms): 121 s on one H200.", "ωB97M-V single points on 7 structures in the DFT code, with a search for lower electronic states (167 atoms): 296 s on one H200."]}